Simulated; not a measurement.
{"formula": "V3Ge", "space_group": "Pm-3n", "property": "the elastic constants, and the bulk, shear and Young's moduli", "method": {"name": "small strains, starting from the crystal as relaxed in PBE", "program": "our DFT code", "run_in": "PBE", "as_run": ["Our DFT code strained the relaxed crystal, in PBE."], "in_general": "The cell is strained slightly along each independent direction, its atoms are relaxed, and the elastic constants are read from the stresses, in the ground state's own method and magnetic order. The moduli are Hill's means for a dense polycrystal at 0 K. They say how a perfect crystal gives at first, and nothing of when it yields or breaks. Our DFT code, VASP or ABINIT gives the forces and stresses, and our own scripts fit the constants to them. Outside our DFT code they also relax the atoms, and they correct VASP's stress for its cutoff."}, "notes": ["Our DFT code strained the relaxed crystal, in PBE."], "structure": {"cell": {"a": 4.763}, "sites": [["V", "6c", 0.25, 0, 0.5], ["Ge", "2a", 0, 0, 0]], "relaxed_in": "PBE", "starting_structure": "a measured one from the Crystallography Open Database"}, "values": {"bulk_modulus_in_GPa": 185, "shear_modulus_in_GPa": 48, "Young's_modulus_in_GPa": 133}, "notes_on_the_results": {"notes": ["Elastic constants in GPa (atoms relaxed under strains of about 2%): C₁₁ = 246, C₁₂ = 155, C₄₄ = 49.9.", "A polycrystal, by Hill's mean: bulk modulus 185 GPa, shear modulus 48.1 GPa, Young's modulus 133 GPa, Poisson's ratio 0.38."]}, "run_times": {"this_calculation": ["Our DFT code, PBE relaxation in a fixed cell for the elastic constants, 2 runs (8 atoms, 14×14×14 k-mesh): 37 s (6 steps) and 58 s (5 steps) on 16 vCPUs."]}}